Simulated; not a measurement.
{"formula": "Ag2ZnSiSe4", "space_group": "I-4", "property": "point defect", "of": {"defect": "Mn on Zn's site"}, "method": {"name": "HSE06 supercell at one k-point, with the atoms held where r²SCAN left them after a search in PBEsol, and corrected for its size", "program": "VASP 6.6.1, with our DFT code for the band gap and the permittivities, and pydefect 0.10.1 for the correction", "known_error": "Twelve levels of V to Ni in five semiconductors, none an oxide or halide, lay 0.2 eV too near the valence band on average and up to 0.75."}, "notes": ["Charges from +3 to −1 were calculated, in a supercell of 48 atoms whose images lie 10.9 Å apart. There, at one mean-value k-point, away from Γ, VASP relaxed 26 defect structures with PBEsol, and then, with r²SCAN, the best at each charge that the defect held. A relaxation stops, often at its first step in the second functional, once it is predicted to gain under 4 meV more in the first or 8 meV in the second, and that gain is counted. One that runs out of steps may have up to 50 meV left. The size correction (after Kumagai and Oba) uses a static permittivity of 9.5 to 10.0 by axis.", "Where Mn has a partly filled d or f shell, its levels are less sure, since its structures and spins are r²SCAN's, and a hybrid too can misplace such a shell.", "Only the nearest neighbours are listed, so longer bonds may be left out.", "The remaining notes are on the crystal's structure and ground state.", "r²SCAN puts Cu's and Ag's filled d levels too high, so such a compound's gap is typically 0.6 to 1.1 eV too narrow, and can close."], "caution": "Some of these results are doubtful; see the notes after them.", "structure": {"cell": {"a": 5.981, "c": 10.79}, "sites": [["Ag", "2a", 0, 0, 0], ["Ag", "2c", 0, 0.5, 0.25], ["Zn", "2b", 0, 0, 0.5], ["Si", "2d", 0, 0.5, 0.75], ["Se", "8g", 0.2096, 0.2645, 0.6295]], "relaxed_in": "r²SCAN", "starting_structure": "a calculated one, made by putting other elements into a structure from the Materials Project or the Crystallography Open Database and relaxing it with the learned potential PET-OMat"}, "values": {"host_band_gap_eV": 1.97, "stable_charges": null, "transition_levels": [{"charges": "+1/0", "above_valence_band_eV": null, "below_conduction_band_eV": null}]}, "ground_state": {"method": "r²SCAN", "program": "our DFT code", "energy_above_hull_meV_per_atom": 6, "magnetic_order": "none"}, "notes_on_the_results": {"notes": ["VASP then ran HSE06 on three of the defect's structures and on the perfect cell, with the atoms held. Those are the states that were stable in r²SCAN or might become so, and the hybrid hasn't tested any other charge. The valence-band top is the perfect cell's highest level, moved by r²SCAN's step from its k-point to the true top, and the gap of 2.0 eV is HSE06's by our DFT code.", "A carrier is widely spread in the hybrid. In so small a cell its exchange with itself and the size correction then make its level too deep, so that isn't settled.", "As the Fermi level rises through the gap, the defect's charge seems to go from +1 to 0. (+1/0) isn't settled, and came out 0.02 eV above the valence-band top and 1.95 eV below the conduction-band bottom. No negative state was found to be stable in the gap.", "Counting from the valence-band top, the study from r²SCAN's energies, in the same gap, has no level in the gap.", "At a charge of +1, with four unpaired electrons and 87% of the atoms' spin on one Mn, it has 4 Se at 2.52 Å, where Zn had 4 Se at 2.45 Å. At a charge of 0, with five unpaired electrons and 97% of the atoms' spin on one Mn, it has 4 Se at 2.52 Å, where Zn had 4 Se at 2.45 Å.", "At a charge of +1 a carrier has a wide orbital, which in so small a cell gains up to 0.11 eV too much by exchange with itself, so it may be bound that much less."]}, "run_times": {"this_property": ["Our DFT code, r²SCAN single point (8 atoms, 4×4×4 k-mesh): 10 s on 4 vCPUs (AMD EPYC).", "Our DFT code, HSE06 single point with band energies (8 atoms, 75 k-points, bands at 2 k-points): 57 s on 16 vCPUs (AMD EPYC).", "Our DFT code, r²SCAN single point with band energies (8 atoms, 5×5×5 k-mesh, bands at 4 k-points): 11 s on 4 vCPUs (AMD EPYC).", "Our DFT code, r²SCAN DFPT Γ-point phonons, permittivity and Born charges with their ground state (8 atoms, 128 k-points, further k-points of its own for the field's response): 70 s on 16 vCPUs (AMD EPYC).", "pydefect, finite-size charge corrections, 30 runs: 1 to 3 s each on 4 vCPUs, summing to 62 s.", "Its runs, timed or not, include those on the perfect crystal, and the semilocal search for the defect's structures."]}}